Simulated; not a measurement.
{"formula": "Mo3Si", "space_group": "Pm-3n", "property": "the elastic constants, and the bulk, shear and Young's moduli, in a hybrid", "method": {"name": "small strains in a hybrid, starting from the crystal as relaxed in r²SCANh", "program": "dft", "run_in": "r²SCANh", "as_run": ["The DFT code strained the relaxed crystal in r²SCANh. Its stresses are corrected for a coarse k-mesh by runs of r²SCAN. r²SCAN has next to no gap there, so that correction is rough. With unscreened exchange a metal's shear constants may be further off."], "in_general": "The crystal is strained slightly along each independent direction, in the hybrid that relaxed it and its own magnetic order. Each cell's atoms are relaxed on a coarse k-mesh, and r²SCAN's change of stress on a fine one corrects for that, except in a magnetic or correlated insulator, or where a strain nearly closes r²SCAN's gap. The moduli are Hill's means at 0 K. The DFT code relaxes the crystal and each strained cell's atoms, and gives the stresses. Our own scripts combine them and fit the constants.", "caveats": ["Those differ slightly, which adds to the error of any difference between the runs, and can by itself fail a check."]}, "caution": "Some of these results are doubtful; see the notes after them.", "values": {"bulk_modulus_in_GPa": 278, "shear_modulus_in_GPa": 149, "Young's_modulus_in_GPa": 380}, "structure": {"cell": {"a": 4.865}, "sites": [["Mo", "6c", 0.25, 0, 0.5], ["Si", "2a", 0, 0, 0]], "relaxed_in": "r²SCANh", "starting_structure": "a measured one from the Crystallography Open Database"}, "notes_on_the_results": {"notes": ["The DFT code strained the relaxed crystal in r²SCANh. Its stresses are corrected for a coarse k-mesh by runs of r²SCAN. r²SCAN has next to no gap there, so that correction is rough. With unscreened exchange a metal's shear constants may be further off.", "Elastic constants in GPa (atoms relaxed under strains of about 2%): C₁₁ = 525, C₁₂ = 155, C₄₄ = 129.", "A polycrystal, by Hill's mean: bulk modulus 278 GPa, shear modulus 149 GPa, Young's modulus 380 GPa, Poisson's ratio 0.27.", "With 128 k-points on the coarse mesh in place of 125, the bulk and shear moduli are 280 and 151 GPa, and single strains' stiffnesses move by up to 2%.", "Held at the hybrid's lattice and not its own, and with its atoms relaxed, r²SCAN gives a bulk modulus of 279 GPa and a shear modulus of 145 GPa."], "on_the_method": {"caveats": ["With 128 k-points on the coarse mesh in place of 125, the bulk and shear moduli are 280 and 151 GPa, and single strains' stiffnesses move by up to 2%."]}}, "run_times": {"this_calculation": ["r²SCAN relaxation in a fixed cell for the elastic constants, 3 runs (8 atoms, 14×14×14 k-mesh): from 4 s (1 step) to 91 s (4 steps) on 16 vCPUs, summing to 2.8 min.", "r²SCANh relaxation in a fixed cell for the elastic constants, 2 runs (8 atoms, 5×5×5 k-mesh, 5 steps): 2.3 to 5.8 min each on 16 vCPUs (Intel Xeon).", "r²SCAN single point for the elastic constants, 4 runs (8 atoms): from 6 s to 19 s (both of those: 128 k-points) on 4 vCPUs (Intel Xeon), summing to 61 s.", "r²SCAN single point for the elastic constants, 2 runs (8 atoms, 14×14×14 k-mesh): 18 to 21 s each on 16 vCPUs (AMD EPYC).", "r²SCANh single point for the elastic constants, 2 runs (8 atoms, 128 k-points): 37 to 63 s each on 16 vCPUs (AMD EPYC).", "Together these used 3.6 vCPU-hours."]}}